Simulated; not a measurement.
{"property": "XPS core-level shifts at a defect", "host": "monoclinic ZrO₂", "formula": "ZrO2", "space_group": "P2_1/c", "defect": "an interstitial F", "symbol": "F_i(-1)", "charge": -1, "series": ["Core-level shifts of F in monoclinic ZrO₂", "Core-level shifts of the host's atoms around an interstitial guest in monoclinic ZrO₂"], "method": "Every value is calculated by DFT, and not measured, in the plane-wave PAW program VASP 6.6.1. The cell has 144 sites, on a lattice from r²SCAN in our DFT code, with one mean-value k-point, a cutoff of 410 eV and the PAW files F, O and Zr_sv. The start is the lowest state of this charge in an earlier search of many sites, shapes and spins, in r²SCAN and HSE06. Its relaxation is in the meta-GGA r²SCAN, as a closed shell. That state's bonds, charges and core levels are used to choose at most three atoms, within 5.5 Å of the defect. On that structure, r²SCAN, the screened hybrid HSE06 and the GGA PBEsol give each one's binding energy as the difference of two total energies (ΔSCF), without and with a whole core hole. Its electron leaves the cell, the valence electrons relax, and the atoms and the other core electrons are held. The hole has no spin, and there is no spin–orbit coupling. Such an energy holds a constant of the PAW file, so only its shift is given, from a reference in the same supercell. Our own code aligns each cell with the perfect one by its far atoms' core levels, and takes out the potential of a charged defect's images, as Kumagai and Oba's point charges (Phys. Rev. B 89, 195205) in the crystal's calculated static permittivity. Bader charges are from critic2, with the smooth valence density summed in the whole density's basins, so they can differ from all-electron ones. The warm-ups start from neutral atoms' density, which in a charged cell draws a harmless warning from VASP's mixer (BRMIX).", "definitions": "A positive shift is to a higher binding energy. It's that between two peaks of one sample, with one Fermi level, in the limit of few defects. A defect that moves the Fermi level also moves all the peaks together, which isn't counted. A charged defect's own potential is counted, with no screening by free carriers or by a nearby defect of the other sign. The initial-state part is from the Kohn–Sham core level in the ground state, and the screening part is the rest, which is negative where the electrons screen the hole better than at the reference. The final state is the one that an SCF with a closed shell reached, and there are no satellites, widths or intensities. Few atoms lie beside a dilute defect, so a shift doesn't show that its peak could be seen. A small v is a vacancy.", "lab_check": "This method missed its lab check, whose mark was a mean miss of 25%. On 36 shifts of a host's atom with one or two known bonds changed, r²SCAN's mean miss was 0.63 eV, or 56% of the measured shifts' mean size (59% in HSE06 and 52% in PBEsol). Of the 34 that were measured at 0.3 eV or more, it gave 33 the right sign and 1 almost no shift, but it gave the smaller shift of Si–H in silicon the wrong sign. All are lines of O, C, Si, Ge or As, so no metal's line was checked, and none was measured at a lone defect in a bulk crystal. They are of the same bond at a surface, at an interface or in a film, where its strain, screening and charge differ. Our shift was too large in 13 of the 14 where our defect was charged (mostly O–H), and too small in 15 of the 22 where it was neutral. On 6 shifts between two forms of a guest, mostly in heavily doped or implanted samples, r²SCAN's mean miss was 2.55 eV (89%), with every sign right. Most of that miss is from two shifts in SiO₂ between forms of opposite charge, which it made about 2.5 times too large.", "known_error": "In our tests in r²SCAN, a cell about twice as large moved 35 shifts at 16 charged defects by a mean 0.02 eV (1.5% of their mean size) and at most 0.08, and 12 shifts at 6 neutral ones by a mean 0.04 eV (6%) and at most 0.15, at a deep defect in silicon. A cutoff of 600 eV with harder PAW files for the light elements moved 20 shifts by a mean 0.01 eV (0.7%). Like atoms' core levels in the perfect cells differ by up to 0.04 eV, and mostly by under 0.01, so a shift of under 0.1 eV means little. Searching 61 defects again, with three times the random moves, found a lower state at 7 of their 183 stable charges (4%).", "notes": ["A list of an atom's neighbours stops at twelve or fourteen, and may skip mere contacts, so more atoms can lie within its range of lengths."], "lines": [{"line": "F 1s", "atom": "F1", "which": "the defect's own F", "neighbours_in_r²SCAN": "3 Zr at 2.18 to 2.44 Å and 6 O at 2.28 to 2.62 Å", "Bader_charge_in_r²SCAN_e": -0.8, "against": "the line of F_O(+1) in the same crystal", "shift_eV": {"r²SCAN": -1.95, "HSE06": -2.03, "PBEsol": -1.86}, "agreement_between_methods": "The three methods agree on the sign. They span 0.17 eV, or 9% of their mean size.", "parts_in_r²SCAN_eV": {"initial_state": -1.76, "screening": -0.19}, "alignment_and_images_included_in_r²SCAN_eV": -0.26, "reference_sites_in_r²SCAN": [{"neighbours": "3 Zr at 2.17 to 2.30 Å and 6 O at 2.50 to 2.80 Å", "Bader_charge_e": -0.8}]}, {"line": "Zr 3d", "atom": "Zr7", "which": "the Zr whose bonds the defect changes most, or one of several such, which is on or near a site of its own, 2.4 Å from the nearest part of the defect", "neighbours_in_r²SCAN": "7 O at 2.07 to 2.36 Å and 1 F at 2.44 Å", "Bader_charge_in_r²SCAN_e": 2.67, "against": "the line of Zr in the perfect crystal", "shift_eV": {"r²SCAN": 0.11, "HSE06": 0.12, "PBEsol": 0.09}, "agreement_between_methods": "The three methods don't settle the sign, as at least one is within 0.1 eV of zero. They span 0.03 eV, or 28% of their mean size.", "parts_in_r²SCAN_eV": {"initial_state": 0.18, "screening": -0.07}, "alignment_and_images_included_in_r²SCAN_eV": -0.1, "reference_sites_in_r²SCAN": [{"neighbours": "7 O at 2.05 to 2.27 Å", "Bader_charge_e": 2.66}]}, {"line": "O 1s", "atom": "O3", "which": "of the O at and around the defect, the one with the largest initial-state shift, which is on or near a site of its own, 2.3 Å from the nearest part of the defect", "neighbours_in_r²SCAN": "3 Zr at 2.07 to 2.14 Å, 1 F at 2.28 Å and 2 O at 2.48 to 2.65 Å", "Bader_charge_in_r²SCAN_e": -1.27, "against": "the line of O on the same kind of site in the perfect crystal", "shift_eV": {"r²SCAN": -0.53, "HSE06": -0.53, "PBEsol": -0.49}, "shift_from_the_mean_line_of_all_its_sites_eV": {"r²SCAN": -0.76, "HSE06": -0.78, "PBEsol": -0.71}, "agreement_between_methods": "The three methods agree on the sign. They span 0.04 eV, or 8% of their mean size.", "parts_in_r²SCAN_eV": {"initial_state": -0.49, "screening": -0.04}, "alignment_and_images_included_in_r²SCAN_eV": -0.1, "reference_sites_in_r²SCAN": [{"share": 0.5, "neighbours": "4 Zr at 2.15 to 2.27 Å", "Bader_charge_e": -1.36, "shift_from_the_mean_eV": 0.22}, {"is_this_atom's": true, "share": 0.5, "neighbours": "3 Zr at 2.05 to 2.16 Å", "Bader_charge_e": -1.3, "shift_from_the_mean_eV": -0.22}]}], "structure_in_r²SCAN": {"shape": "One F lies between the sites, with 3 Zr at 2.18 to 2.44 Å and 6 O at 2.28 to 2.62 Å.", "largest_force_eV_per_Å": 0.03, "triplet_above_the_closed_shell_at_this_structure_and_k_point_eV": 4.24, "nearest_and_most_shifted_atoms": {"columns": "atom, x, y and z (Å from the defect's middle), Bader charge (e), and initial-state shift (eV; F 1s, O 1s and Zr 3d) from its own site in the perfect crystal, or for one of the defect's own atoms from its reference", "rows": ["F1 0.000 0.000 0.000 -0.80 -1.76", "Zr2 1.009 -0.040 -1.932 +2.68 -0.10", "O3 -0.839 -1.153 1.775 -1.27 -0.49", "Zr4 0.552 -2.155 0.615 +2.67 -0.01", "O5 -0.002 -1.824 -1.487 -1.28 -0.36", "O6 1.810 1.503 -0.599 -1.34 -0.29", "Zr7 -2.156 0.345 1.083 +2.67 +0.18", "O8 -1.220 2.078 0.434 -1.28 -0.28", "O9 2.256 -1.119 -0.341 -1.35 -0.33", "O10 -0.686 1.086 -2.284 -1.30 -0.12", "O11 1.276 1.503 2.047 -1.36 -0.20", "Zr12 2.860 0.399 1.045 +2.66 -0.15", "O13 1.737 -1.131 2.278 -1.36 -0.09", "O14 -2.897 -1.117 -0.332 -1.37 -0.13", "Zr15 0.618 2.998 0.650 +2.66 -0.08", "Zr16 0.192 -0.111 3.336 +2.65 -0.20", "Zr17 -1.838 -2.695 -1.606 +2.64 -0.24", "O18 2.630 -1.161 -2.964 -1.36 -0.24", "Zr19 3.324 2.571 -1.576 +2.65 -0.25"]}, "references": {"F_O(+1)": "One F lies on a 3-fold site of O, with 3 Zr at 2.17 to 2.30 Å and 6 O at 2.50 to 2.80 Å. The site of O that holds F is of kind 2 of 2, which has 3 Zr at 2.05 to 2.16 Å in the perfect crystal."}, "primitive_cell_Å": ["5.1534 0.0000 -0.0098", "0.0000 5.2249 0.0000", "-0.8617 0.0000 5.2606"], "supercell_matrix": [[-1, -2, -1], [1, -2, 1], [-2, 1, 1]], "nearest_image_Å": 12.5}, "run_times": ["r²SCAN relaxation in VASP, with core levels and a triplet's single point, 2 runs (144 to 145 atoms): 848 to 968 s each on 16 vCPUs (AMD EPYC).", "r²SCAN relaxation of the perfect cell in VASP, with core levels and Bader charges (144 atoms): 405 s on 16 vCPUs (AMD EPYC).", "r²SCAN single point in VASP, and its Bader charges in critic2, 3 runs (144 to 145 atoms): 243 to 312 s each on 16 vCPUs (AMD EPYC).", "r²SCAN single points without a core hole and with each, in VASP, from a semilocal warm-up, 4 runs (144 to 145 atoms): 260 to 1,769 s each on 16 vCPUs (AMD EPYC).", "HSE06 single point without a core hole, in VASP, from a semilocal warm-up, 3 runs (144 to 145 atoms): 1,351 to 1,430 s each on 16 vCPUs (AMD EPYC).", "HSE06 single point with a core hole, in VASP, from a semilocal warm-up, 7 runs (144 to 145 atoms): 765 to 1,271 s each on 16 vCPUs (AMD EPYC, Intel Xeon).", "PBEsol single points without a core hole and with each, in VASP, from a semilocal warm-up, 4 runs (144 to 145 atoms): 239 to 523 s each on 16 vCPUs (AMD EPYC, Intel Xeon).", "PBEsol single point without a core hole, in VASP, from a semilocal warm-up (144 atoms): 140 s on 16 vCPUs (AMD EPYC)."]}